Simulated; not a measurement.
{"formula": "Rb2NaNbS4", "space_group": "P-1", "property": "band gap under pressure", "method": {"name": "r²SCAN+rVV10, from cells of slightly less and more volume with the shape and atoms relaxed, at 0 K", "program": "dft", "known_error": "In our tests of r²SCAN on nine mostly stiff crystals without moments, the gap's dE/d ln V was on average 1.0 eV from the measured one and its dE/dP 7 meV per GPa, though a soft crystal's error per GPa can be many times that."}, "notes": ["The remaining notes are on the crystal's structure and ground state.", "The gap in r²SCAN+rVV10 is typically 20 to 30% too narrow, by our tests."], "caution": "Some of these results are doubtful; see the notes after them.", "structure": {"cell": {"a": 7.058, "b": 7.09, "c": 9.474, "alpha": 92.29, "beta": 93.86, "gamma": 95.78}, "sites": [["Rb", "2i", 0.2037, 0.1332, 0.1526], ["Rb", "2i", 0.2676, 0.7063, 0.5027], ["Na", "2i", 0.272, 0.6215, 0.9716], ["Nb", "2i", 0.2608, 0.2294, 0.7329], ["S", "2i", 0.0004, 0.3343, 0.8299], ["S", "2i", 0.2157, 0.1997, 0.4947], ["S", "2i", 0.3143, 0.9468, 0.8261], ["S", "2i", 0.4884, 0.5449, 0.2136]], "relaxed_in": "r²SCAN+rVV10", "starting_structure": "a guess, made by putting other elements into another crystal's structure, and relaxing or resizing it with learned potentials"}, "values": {"gap_slope_with_pressure_meV_per_GPa": -52.7, "gap_slope_with_log_volume_eV": 1.07, "least_direct_gap_slope_with_log_volume_eV": 0.75, "hydrostatic_bulk_modulus_GPa": 20.3}, "ground_state": {"method": "r²SCAN+rVV10", "program": "dft", "energy_above_hull_meV_per_atom": 0, "band_gap_eV": 2.49, "magnetic_order": "none"}, "notes_on_the_results": {"notes": ["With 2% less and more volume (steps of 0.02 in ln V), and the shape and atoms relaxed, the pressure changes by +0.43 and −0.39 GPa, which is a bulk modulus of 20.3 GPa. Each 1% of volume changes a by 0.38%, b by 0.36% and c by 0.24%, and the angles too.", "The r²SCAN+rVV10 gap changes by −22 meV when squeezed and by +21 meV when stretched, so dE/d ln V is 1.07 eV and dE/dP is −52.7 meV per GPa.", "The least direct gap changes by −16 meV when squeezed and by +14 meV when stretched, so its dE/d ln V is 0.75 eV and its dE/dP is −36.9 meV per GPa.", "A slope of under 1 eV in the volume is within the method's error, so even its sign is unsure."]}, "run_times": {"this_property": ["r²SCAN+rVV10 relaxation in a fixed cell, 11 runs (16 atoms, 90 k-points): from 11 s (3 steps) to 50 s (5 steps) on 16 vCPUs, summing to 6.5 min.", "r²SCAN+rVV10 single point with band energies, 3 runs (16 atoms, 24 k-points): from 12 s (bands at 38 k-points) to 23 s (bands at 54 k-points) on 16 vCPUs (Intel Xeon), summing to 48 s.", "Together these used 2.0 vCPU-hours."]}}